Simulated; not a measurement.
{"formula": "Y2Ru3Pt", "space_group": "R-3m", "property": "relaxed structure and formation energy", "method": {"name": "r²SCAN", "program": "dft", "known_error": "On alloys and other crystals with few anions or none in our tests, it missed measured formation enthalpies by 0.05 eV per atom and volumes by 1.5% on average. Its competing phases and elements may have used any of our builds. Put on one zero, their energies agreed within 0.13 meV per atom in nine of ten, but about one magnetic run in fifty ended in another state."}, "notes": ["A learned potential took the relaxation's first steps, and DFT finished it. No distortion of lower symmetry was looked for, except any that an order of spins or orbitals brings, so the crystal may be unstable against one.", "The values with spin–orbit coupling rest on a further run, with no atom moved. All the others leave it out.", "The hull is built from a list of measured and predicted phases of these elements, in the same method. Most of those were relaxed by a learned potential and then loosely by DFT, which in a few left the potential's cell as it was.", "In our tests the cohesive energies of 22 transition metals missed by 0.4 eV per atom on average, and a compound carries its elements' errors in proportion.", "The states at the Fermi level are averaged over about 0.1 eV.", "The formation energy is relative to hcp Y (ferromagnetic in r²SCAN, unlike the real metal; the moments lower that metal by about 40 meV per Y atom), hcp Ru and fcc Pt.", "Our list of phases has no other structure of this formula, so none was compared."], "values": {"formation_energy_eV_per_atom": -0.564, "energy_above_hull_meV_per_atom": 43, "cohesive_energy_eV_per_atom": 6.03, "band_gap_eV": 0.0, "states_at_fermi_level_per_eV_per_atom": 0.52, "unenhanced_sommerfeld_coefficient_mJ_per_K2_per_mol_of_atoms": 1.22, "density_g_per_cm3": 10.48, "volume_Å3_per_atom": 17.86, "magnetic_order": "none", "formation_energy_with_spin_orbit_eV_per_atom": -0.562, "band_gap_with_spin_orbit_eV": 0.0, "states_at_fermi_level_with_spin_orbit_per_eV_per_atom": 0.56, "dimensions_of_bonding": 3, "is_polar": false, "nearest_neighbours_Å": {"Ru–Ru": 2.61, "Ru–Pt": 2.72, "Y–Pt": 3.08}, "neighbours": {"Y": "3 Pt at 3.08 Å, 9 Ru (6 at 3.08 and 3 at 3.27 Å) and 4 Y at 3.27 Å", "Ru": "4 Ru at 2.61 Å, 2 Pt at 2.72 Å and 6 Y (4 at 3.08 and 2 at 3.27 Å) [icosahedron]", "Pt": "6 Ru at 2.72 Å and 6 Y at 3.08 Å [icosahedron]"}, "lowest_mixture_of_other_formulas": [{"formula": "YRu2", "space_group": "P6_3/mmc", "share_of_atoms": 0.5, "formation_energy_eV_per_atom": -0.314, "structure_is_from": "the Materials Project"}, {"formula": "YPt", "space_group": "Pnma", "share_of_atoms": 0.333, "formation_energy_eV_per_atom": -1.351, "structure_is_from": "the Materials Project"}, {"formula": "Ru", "share_of_atoms": 0.167}], "energy_above_that_mixture_meV_per_atom": 43}, "structure": {"cell": {"a": 5.225, "c": 13.599}, "sites": [["Y", "6c", 0, 0, 0.3796], ["Ru", "9d", 0.5, 0, 0.5], ["Pt", "3a", 0, 0, 0]], "relaxed_in": "r²SCAN", "before_relaxation": {"source": "a guess, made by putting other elements into another crystal's structure, and relaxing or resizing it with learned potentials", "space_group": "R-3m", "cell": {"a": 5.228, "c": 13.618}, "sites": [["Y", "6c", 0, 0, 0.3771], ["Ru", "9d", 0.5, 0, 0.5], ["Pt", "3a", 0, 0, 0]]}}, "notes_on_the_results": {"notes": ["The relaxed crystal is itself among the listed phases, one built by analogy with a form of Y₂NiRu₃.", "No lower state came from starting with parallel or opposed spins."]}, "run_times": {"relaxation_and_ground_state": ["The learned potential PET-MAD, first guess at the structure, which DFT may not use (6 atoms): 9 s on 4 vCPUs (Intel Xeon).", "r²SCAN single point, 10 runs: from 6 s (6 atoms, 108 k-points, spin-polarised) to 39 s (12 atoms, 200 k-points, spin-polarised, light settings) on 4 vCPUs (AMD EPYC), summing to 2.4 min.", "r²SCAN single point, 3 runs (12 atoms, spin-polarised, light settings): from 19 s to 28 s (both of those: 216 k-points) on 16 vCPUs (AMD EPYC), summing to 71 s.", "r²SCAN relaxation (6 atoms, 7×7×7 k-mesh, 5 steps): 9 s on 4 vCPUs (AMD EPYC).", "r²SCAN single point with band energies (6 atoms, 432 k-points, bands at 209 k-points): 15 s on 4 vCPUs (AMD EPYC).", "r²SCAN single point with density of states (6 atoms, 6×6×6 k-mesh, 12×12×12 k-mesh for the density of states): 16 s on 4 vCPUs (AMD EPYC).", "r²SCAN+SOC single point with density of states (6 atoms, 6×6×6 k-mesh, 12×12×12 k-mesh for the density of states): 16 s on 16 vCPUs (AMD EPYC).", "Together these used 36 vCPU-minutes."]}}